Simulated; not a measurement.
{"formula": "Sr5Rh2Bi", "space_group": "I4/mcm", "property": "optical response and colour of a metal", "method": {"name": "r²SCAN", "program": "dft", "known_error": "In our tests on 21 metals, its reflectance near 633 nm missed the measured one by 4 percentage points in the median, but by 19 to 28 in copper, TiN and AuAl₂, and in an earlier test by 38 in VN."}, "notes": ["The spectrum is that of independent particles, without local fields or spin–orbit coupling. The free electrons' damping isn't calculated, but taken as 0.1 eV. The transitions between bands are smeared by 0.1 eV, and their lifetimes, which would smooth peaks and dips, are left out.", "A reflectance is a flat surface's at normal incidence, and the colour is that of its mirror reflection in daylight. They and ε are means over polarisations. The film is free-standing and has that mean ε, and the sunlight is AM1.5G. The sphere is far smaller than the wavelength, and a value for a range is a mean over photon energy. The dip is the lowest clear local minimum from 390 to 750 nm, and its place is only rough.", "The lowest plasmon is taken as the first energy at which ε₁ rises through zero with an ε₂ under 2, or under 5 if that zero is sharp. The strongest peak of energy loss can lie far higher. Over 8 eV ε₁ often grazes zero, so the plasmon can be many eV wide, and another zero could have counted. Its energy hasn't been tested against measurement."], "structure": {"cell": {"a": 8.21, "c": 15.432}, "sites": [["Sr", "4c", 0, 0, 0], ["Sr", "16l", 0.1715, 0.6715, 0.1305], ["Rh", "8h", 0.3851, 0.8851, 0], ["Bi", "4a", 0, 0, 0.25]], "relaxed_in": "r²SCAN", "starting_structure": "a calculated one, made by putting other elements into a structure from the Materials Project or the Crystallography Open Database and relaxing it with the learned potential PET-OMat"}, "values": {"unscreened_plasma_energy_of_free_electrons_eV": 2.09, "least_unscreened_plasma_energy_over_polarisations_eV": 1.87, "polarisation_of_plasmon_and_onset": "across c", "lowest_plasmon_eV": 10.05, "interband_onset_eV": null, "reflectance_percent": {"450 nm": 43, "550 nm": 39, "633 nm": 40, "650 nm": 39}, "permittivity_at_633_nm": {"ε1": 4.3, "ε2": 12}, "dip_in_reflectance": {"wavelength_nm": 660, "reflectance_percent": 39}, "interband_ε2": {"0.5 eV": 21, "0.75 eV": 22, "1 eV": 23, "1.25 eV": 14, "1.5 eV": 11, "2 eV": 12, "3 eV": 10, "5 eV": 3.6}, "colour_CIELAB": {"L*": 69, "a*": 2, "b*": -3, "C*": 4}, "sunlight_absorbed_by_an_opaque_piece_percent": 56, "daylight_through_a_10_nm_film_percent": 37, "width_of_hyperbolic_range_eV": 0.0, "absorption_of_a_small_sphere_in_water_um2_per_um3": {"400 to 700 nm": 19, "700 to 1350 nm": 8.2}, "mean_interband_ε2_from_800_to_2500_nm": 18}, "ground_state": {"method": "r²SCAN", "program": "dft", "energy_above_hull_meV_per_atom": 0, "magnetic_order": "none"}, "notes_on_the_results": {"notes": ["The free electrons' plasma energy is 2.09 eV (2.2 across c and 1.9 along c). The plasmon is given for light polarised across c, where the crystal conducts best. That polarisation's ε₁ first rises through zero at 0.47 eV, but with an ε₂ of 27 that is too damped to count as a plasmon. The lowest zero that is sharp, or has little loss, is the plasmon at 10.05 eV.", "Up to 8 eV, the mean ε₂ of the transitions between bands has a local peak of 26 at 0.9 eV. For light polarised across c, the ε₂ of the transitions between bands is already over 1 at 0.3 eV, the lowest energy that is looked at, so no onset is given. A clear window, in which it stays under 1 just above the plasmon, is looked for only where the plasmon lies under 5 eV.", "At 633 nm, depending on the polarisation, it reflects 37% across c and 44% along c, a contrast of 6 points by the unrounded values.", "The absorption of a small sphere of it in water has no strong, clear peak between 0.5 and 5 eV, but rises to 105 μm² per μm³ by 5 eV. The sphere's plasmon needs ε₁ near −3.5 and a small ε₂.", "From 6.30 eV to 6.80 eV, ε₁ is negative for one polarisation and positive for another, and that is the widest of several such stretches. But to count as hyperbolic it has to be larger in size than ε₂ in both, and no such range is 0.05 eV wide. Within that stretch it comes nearest at 6.44 eV, where ε is 0.27 + 2.7i across c and −1.3 + 2.5i along c."]}, "run_times": {"this_property": ["r²SCAN single point with independent-particle optics (16 atoms, 147 k-points, 309 bands, k·p interpolation between the k-points): 6.1 min on 4 vCPUs (Intel Xeon)."]}}